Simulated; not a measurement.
{"material": "K₀.₅Ag₀.₅Ta₀.₅Nb₀.₅O₃/BiScO₃ on K₀.₅Ag₀.₅Ta₀.₅Nb₀.₅O₃(001)", "family": "junctions of perovskite oxides", "design": {"substrate": "K0.5Ag0.5Ta0.5Nb0.5O3", "face": "001", "first": "K0.5Ag0.5Ta0.5Nb0.5O3", "second": "BiScO3"}, "junction": "K₀.₅Ag₀.₅Ta₀.₅Nb₀.₅O₃/BiScO₃ on K₀.₅Ag₀.₅Ta₀.₅Nb₀.₅O₃(001)", "structure": "perovskite", "substrate": "K₀.₅Ag₀.₅Ta₀.₅Nb₀.₅O₃", "face": "(001)", "method": {"program": "dft", "version": "0.2.0 for most permittivities and relaxations of superlattices", "settings": "PAW at 520 eV. Each layer is relaxed in r²SCAN as a strained bulk crystal. Its band edges are those of a dielectric-dependent hybrid, which is PBE0 with its share of exact exchange set once to the inverse of the layer's electronic permittivity in r²SCAN. r²SCAN adds the shifts from a finer k-mesh and from spin–orbit coupling. The potentials at the atoms of an r²SCAN superlattice line up the two layers, whose middles are held while the interfaces relax, and the barriers are the mean of its two interfaces'."}, "check_against_measurements": {"summary": "The barrier for holes was compared with five measured junctions (Schafranek et al., 2011; Treske et al., 2015; Baniecki et al., 2017; Kim et al., 2019; Hoffmann et al., 2026), which are too few for a verdict. Two of the five are photoemission values that their authors think 0.3 and 0.4 eV too small, and two more junctions were left out since laboratories disagree. Its mean error was 0.58 eV in a value, more than the measured values' mean size of 0.34 eV, and 0.43 eV in a change between two junctions, which beats predicting no change (0.73 eV) only through one of the five. Two barriers calculated as 1.1 eV were measured as 0.16 and 0.30 eV, and one calculated as −0.54 eV as 0.15 eV. HSE06, which hadn't been chosen beforehand, did better on the same five, with 0.37 eV in a value and 0.16 eV in a change. The barrier for electrons did worse than predicting no change, with a mean error of 1.2 eV on six junctions, whose values were derived from valence offsets and gaps, or from tunnelling fits that their authors call underestimates (Kim et al., 2017 and 2019; Cho et al., 2021). Alloys and the gaps are unchecked.", "properties": {"barrier for holes": {"bar": "missed, with too few cases, an error in a change of 0.43 eV, against a bar of 0.35 and 0.73 for predicting no change, and an error in a value of 0.58 eV, against a bar of 0.17", "least_change_taken_as_resolved": "0.75 eV"}}, "failed": {"barrier for electrons": "an error in a change of 0.83 eV, against a bar of 0.13 and 0.27 for predicting no change"}}, "warnings": "An alloy is one small ordered cell, the interfaces are undoped, and the atoms don't vibrate. Whether a layer could be grown, or would relax its strain, separate or take another structure, is untested. Each bulk layer keeps a centre of inversion, so a ferroelectric is calculated unpolarised. The superlattice's free planes can polarise. In five junctions with a titanate, barring their moves in the plane changed the r²SCAN line-up by up to 0.05 eV. Relaxed in the DFT code's r²SCAN, eleven alloys' lattice constants lay from 0.1% below to 0.8% above the interpolated ones, so an alloy's strains can be out by that much. Two B cations in equal amounts are in rock-salt order, whose gap may be far from a random alloy's. The layers share an AO plane at one interface and a BO₂ plane at the other, and the barriers are the mean of the two. Those planes leave no charge even where the cations' valences differ, so any electron gas is left out.", "definitions": "The barrier for electrons is the second layer's conduction edge less the first's, and that for holes is the first's valence edge less the second's. Of the four methods, the last is the result, and the only one that the check against measurements speaks of. The substrate only sets the lattice in the plane. Strain is positive under tension, against a lattice that in an alloy is interpolated linearly between calculated ones.", "barriers_from_the_first_layer_into_the_second_eV": {"r²SCAN": {"electrons": 1.369, "holes": -0.214}, "HSE06": {"electrons": 1.344, "holes": -0.468}, "dielectric-dependent hybrid": {"electrons": 1.285, "holes": -0.413}, "that hybrid with spin–orbit coupling": {"electrons": 0.83, "holes": -0.37}}, "calculated_alignment": "staggered (type II)", "layers": [{"material": "K₀.₅Ag₀.₅Ta₀.₅Nb₀.₅O₃", "is_an_ordered_model_of_an_alloy": true, "strains_along_the_cell_vectors_in_the_plane_percent": [0.0, 0.0], "principal_strains_in_the_plane_percent": [0.0, 0.0], "strain_along_the_growth_percent": 0.56, "mean_bonds_A": {"Ta–O": 1.983, "Nb–O": 1.985}, "mean_B_O_B_angles_degrees": {"in the plane": 179.7, "across the plane": 179.6}, "electronic_permittivity_r2scan": 5.73, "share_of_exact_exchange": 0.175, "orbitals_of_the_edges_r2scan": {"valence": {"O 2p": 0.825, "Ag 4d": 0.174}, "conduction": {"Ta 5d": 0.424, "Nb 4d": 0.569}}, "gap_eV": {"r²SCAN": 2.156, "HSE06": 3.085, "dielectric-dependent hybrid": 3.191, "that hybrid with spin–orbit coupling": 3.114}, "structure_before_relaxing_A": {"symbols": ["O", "O", "O", "O", "O", "O", "O", "O", "O", "O", "O", "O", "Ta", "Nb", "Nb", "Ta", "K", "Ag", "K", "Ag"], "cell": [[5.601, 0.0, 0.0], [0.0, 5.601, 0.0], [0.0, 0.0, 7.921]], "positions": [[1.260225, 1.540275, -0.198025], [4.060725, 1.260225, 0.198025], [1.540275, 4.340775, -0.198025], [4.340775, 4.060725, 0.198025], [0.28005, 0.0, 1.98025], [2.52045, 2.8005, 1.98025], [1.260225, 1.540275, 4.158525], [4.060725, 1.260225, 3.762475], [1.540275, 4.340775, 4.158525], [4.340775, 4.060725, 3.762475], [-0.28005, 0.0, 5.94075], [3.08055, 2.8005, 5.94075], [0.0, 0.0, 0.0], [2.8005, 2.8005, 0.0], [0.0, 0.0, 3.9605], [2.8005, 2.8005, 3.9605], [2.8005, 0.0, 1.98025], [0.0, 2.8005, 1.98025], [2.8005, 0.0, 5.94075], [0.0, 2.8005, 5.94075]]}, "structure_after_relaxing_A": {"symbols": ["O", "O", "O", "O", "O", "O", "O", "O", "O", "O", "O", "O", "Ta", "Nb", "Nb", "Ta", "K", "Ag", "K", "Ag"], "cell": [[5.601, 0.0, 0.0], [0.0, 5.601, 0.0], [8.4e-05, -0.0, 7.965233]], "positions": [[1.400186, 1.399607, 7.962663], [4.199632, 1.398367, -0.00685], [1.401453, 4.202633, 7.972083], [4.200898, 4.201393, 0.00257], [-0.002515, 0.007912, 1.989337], [2.80406, 2.795104, 1.993294], [1.401111, 1.400193, 3.985144], [4.199103, 1.399339, 3.989479], [1.401981, 4.201661, 3.975754], [4.199973, 4.200807, 3.980089], [5.603599, -0.007913, 5.975896], [2.797024, 2.805896, 5.971939], [-0.0, 0.0, -0.0], [2.8005, 2.8005, -0.0], [4.2e-05, -0.0, 3.982617], [2.800542, 2.8005, 3.982617], [2.80056, -9e-06, 1.991278], [1.6e-05, 2.800346, 1.991388], [2.800524, 9e-06, 5.973955], [6.9e-05, 2.800654, 5.973845]]}}, {"material": "BiScO₃", "is_an_ordered_model_of_an_alloy": false, "strains_along_the_cell_vectors_in_the_plane_percent": [-1.69, -1.69], "principal_strains_in_the_plane_percent": [-1.69, -1.69], "strain_along_the_growth_percent": 1.4, "mean_bonds_A": {"Sc–O": 2.106}, "mean_B_O_B_angles_degrees": {"in the plane": 143.1, "across the plane": 144.8}, "electronic_permittivity_r2scan": 6.05, "share_of_exact_exchange": 0.165, "orbitals_of_the_edges_r2scan": {"valence": {"O 2p": 0.761, "Sc 3d": 0.027, "Bi 6s": 0.192, "Bi 6p": 0.011}, "conduction": {"O 2s": 0.13, "O 2p": 0.11, "Sc 3s": 0.006, "Sc 4s": 0.012, "Sc 3d": 0.233, "Bi 6p": 0.508}}, "gap_eV": {"r²SCAN": 3.311, "HSE06": 3.962, "dielectric-dependent hybrid": 4.062, "that hybrid with spin–orbit coupling": 3.573}, "structure_before_relaxing_A": {"symbols": ["O", "O", "O", "O", "O", "O", "O", "O", "O", "O", "O", "O", "Sc", "Sc", "Sc", "Sc", "Bi", "Bi", "Bi", "Bi"], "cell": [[5.601, 0.0, 0.0], [0.0, 5.601, 0.0], [0.0, 0.0, 8.139575]], "positions": [[1.260225, 1.540275, -0.203484], [4.060725, 1.260225, 0.203484], [1.540275, 4.340775, -0.203484], [4.340775, 4.060725, 0.203484], [0.280058, 0.0, 2.034894], [2.520442, 2.8005, 2.034894], [1.260225, 1.540275, 4.273271], [4.060725, 1.260225, 3.866304], [1.540275, 4.340775, 4.273271], [4.340775, 4.060725, 3.866304], [-0.280058, 0.0, 6.104682], [3.080558, 2.8005, 6.104682], [0.0, 0.0, 0.0], [2.8005, 2.8005, 0.0], [0.0, 0.0, 4.069788], [2.8005, 2.8005, 4.069788], [2.8005, 0.0, 2.034894], [0.0, 2.8005, 2.034894], [2.8005, 0.0, 6.104682], [0.0, 2.8005, 6.104682]]}, "structure_after_relaxing_A": {"symbols": ["O", "O", "O", "O", "O", "O", "O", "O", "O", "O", "O", "O", "Sc", "Sc", "Sc", "Sc", "Bi", "Bi", "Bi", "Bi"], "cell": [[5.601, 0.0, 0.0], [0.0, 5.601, 0.0], [0.0, 0.0, 8.169811]], "positions": [[1.051823, 1.729539, 7.713711], [3.852323, 1.070961, 0.456099], [1.748677, 4.530039, 7.713711], [4.549177, 3.871461, 0.456099], [0.62665, 0.161076, 2.042453], [2.17385, 2.961576, 2.042453], [1.051823, 1.729539, 4.541005], [3.852323, 1.070961, 3.628806], [1.748677, 4.530039, 4.541005], [4.549177, 3.871461, 3.628806], [4.97435, -0.161076, 6.127358], [3.42715, 2.639424, 6.127358], [0.0, 0.0, 0.0], [2.8005, 2.8005, 0.0], [-0.0, 0.0, 4.084905], [2.8005, 2.8005, 4.084905], [2.853301, -0.203654, 2.042453], [-0.052801, 2.596846, 2.042453], [2.747699, 0.203654, 6.127358], [0.052801, 3.004154, 6.127358]]}}], "superlattice": {"thicknesses_A": {"BiScO₃": 22.5, "K₀.₅Ag₀.₅Ta₀.₅Nb₀.₅O₃": 25.9}, "atoms_held": [1, 3, 6, 8, 11, 14, 17, 20, 23, 26, 29, 31, 34, 36, 39, 42, 45, 48, 51, 53, 56, 59, 63, 66, 70, 73, 76, 79, 82, 85, 89, 92, 95, 98, 102, 105, 108, 111, 115, 118], "structure_before_relaxing_A": {"symbols": ["O", "O", "O", "O", "O", "O", "O", "O", "O", "O", "O", "O", "O", "O", "O", "O", "O", "O", "O", "O", "O", "O", "O", "O", "O", "O", "O", "O", "O", "O", "O", "O", "O", "Sc", "Sc", "Sc", "Sc", "Sc", "Sc", "Sc", "Sc", "Sc", "Sc", "Sc", "Bi", "Bi", "Bi", "Bi", "Bi", "Bi", "Bi", "Bi", "Bi", "Bi", "Bi", "O", "O", "O", "O", "O", "O", "O", "O", "O", "O", "O", "O", "O", "O", "O", "O", "O", "O", "O", "O", "O", "O", "O", "O", "O", "O", "O", "O", "O", "O", "O", "O", "O", "O", "O", "O", "O", "O", "O", "Ta", "Ta", "Ta", "Nb", "Nb", "Nb", "Nb", "Nb", "Nb", "Nb", "Ta", "Ta", "Ta", "K", "K", "K", "Ag", "Ag", "Ag", "K", "K", "K", "K", "Ag", "Ag", "Ag"], "cell": [[5.601, 0.0, 0.0], [0.0, 5.601, 0.0], [0.000273, 0.0, 48.353988]], "positions": [[1.052096, 1.729539, 47.897888], [1.051823, 1.729539, 7.713711], [1.051823, 1.729539, 15.883522], [3.852323, 1.070961, 8.62591], [3.852323, 1.070961, 16.795721], [1.74895, 4.530039, 47.897888], [1.748677, 4.530039, 7.713711], [1.748677, 4.530039, 15.883522], [4.549177, 3.871461, 8.62591], [4.549177, 3.871461, 16.795721], [0.62665, 0.161076, 2.042453], [0.62665, 0.161076, 10.212264], [0.62665, 0.161076, 18.382075], [2.17385, 2.961576, 2.042453], [2.17385, 2.961576, 10.212264], [2.17385, 2.961576, 18.382075], [1.051823, 1.729539, 4.541005], [1.051823, 1.729539, 12.710816], [1.051823, 1.729539, 20.880627], [3.852323, 1.070961, 3.628806], [3.852323, 1.070961, 11.798617], [3.852323, 1.070961, 19.968428], [1.748677, 4.530039, 4.541005], [1.748677, 4.530039, 12.710816], [1.748677, 4.530039, 20.880627], [4.549177, 3.871461, 3.628806], [4.549177, 3.871461, 11.798617], [4.549177, 3.871461, 19.968428], [4.97435, 5.439924, 6.127358], [4.97435, 5.439924, 14.297169], [3.42715, 2.639424, 6.127358], [3.42715, 2.639424, 14.297169], [3.42715, 2.639424, 22.46698], [-0.0, -0.0, 0.0], [5.601, -0.0, 8.169811], [5.601, -0.0, 16.339622], [2.8005, 2.8005, 8.169811], [2.8005, 2.8005, 16.339622], [5.601, -0.0, 4.084905], [5.601, -0.0, 12.254716], [5.601, -0.0, 20.424527], [2.8005, 2.8005, 4.084905], [2.8005, 2.8005, 12.254716], [2.8005, 2.8005, 20.424527], [2.853301, 5.397346, 2.042453], [2.853301, 5.397346, 10.212264], [2.853301, 5.397346, 18.382075], [5.548199, 2.596846, 2.042453], [5.548199, 2.596846, 10.212264], [5.548199, 2.596846, 18.382075], [2.747699, 0.203654, 6.127358], [2.747699, 0.203654, 14.297169], [0.052801, 3.004154, 6.127358], [0.052801, 3.004154, 14.297169], [0.052801, 3.004154, 22.46698], [1.400123, 1.399607, 24.455718], [1.400207, 1.399607, 32.420951], [1.400291, 1.399607, 40.386184], [4.199653, 1.398367, 24.451438], [4.199737, 1.398367, 32.416671], [4.199821, 1.398367, 40.381904], [4.199905, 1.398367, 48.347137], [1.40139, 4.202633, 24.465138], [1.401474, 4.202633, 32.430371], [1.401558, 4.202633, 40.395604], [4.200919, 4.201393, 24.460858], [4.201003, 4.201393, 32.426091], [4.201087, 4.201393, 40.391324], [4.200898, 4.201393, 0.00257], [5.598506, 0.007912, 26.447625], [5.59859, 0.007912, 34.412858], [5.598674, 0.007912, 42.378091], [2.804081, 2.795104, 26.451582], [2.804165, 2.795104, 34.416815], [2.804249, 2.795104, 42.382048], [1.401132, 1.400193, 28.443432], [1.401216, 1.400193, 36.408665], [1.4013, 1.400193, 44.373898], [4.199124, 1.399339, 28.447767], [4.199208, 1.399339, 36.413], [4.199292, 1.399339, 44.378233], [1.402002, 4.201661, 28.434042], [1.402086, 4.201661, 36.399275], [1.40217, 4.201661, 44.364508], [4.199994, 4.200807, 28.438377], [4.200078, 4.200807, 36.40361], [4.200162, 4.200807, 44.368843], [0.002536, 5.593087, 22.468951], [0.00262, 5.593087, 30.434184], [0.002704, 5.593087, 38.399417], [0.002788, 5.593087, 46.36465], [2.797045, 2.805896, 30.430227], [2.797129, 2.805896, 38.39546], [2.797213, 2.805896, 46.360693], [5.601021, 0.0, 24.458288], [5.601105, 0.0, 32.423521], [5.601189, 0.0, 40.388754], [2.800521, 2.8005, 24.458288], [2.800605, 2.8005, 32.423521], [2.800689, 2.8005, 40.388754], [2.8005, 2.8005, -0.0], [5.601063, 0.0, 28.440905], [5.601147, 0.0, 36.406138], [5.601231, 0.0, 44.371371], [2.800563, 2.8005, 28.440905], [2.800647, 2.8005, 36.406138], [2.800731, 2.8005, 44.371371], [2.800581, 5.600991, 26.449566], [2.800665, 5.600991, 34.414799], [2.800749, 5.600991, 42.380032], [5.601037, 2.800346, 26.449676], [5.601121, 2.800346, 34.414909], [5.601205, 2.800346, 42.380142], [2.800461, 9e-06, 22.46701], [2.800545, 9e-06, 30.432243], [2.800629, 9e-06, 38.397476], [2.800713, 9e-06, 46.362709], [5.60109, 2.800654, 30.432133], [5.601174, 2.800654, 38.397366], [5.601258, 2.800654, 46.362599]]}, "structure_after_relaxing_A": {"symbols": ["O", "O", "O", "O", "O", "O", "O", "O", "O", "O", "O", "O", "O", "O", "O", "O", "O", "O", "O", "O", "O", "O", "O", "O", "O", "O", "O", "O", "O", "O", "O", "O", "O", "Sc", "Sc", "Sc", "Sc", "Sc", "Sc", "Sc", "Sc", "Sc", "Sc", "Sc", "Bi", "Bi", "Bi", "Bi", "Bi", "Bi", "Bi", "Bi", "Bi", "Bi", "Bi", "O", "O", "O", "O", "O", "O", "O", "O", "O", "O", "O", "O", "O", "O", "O", "O", "O", "O", "O", "O", "O", "O", "O", "O", "O", "O", "O", "O", "O", "O", "O", "O", "O", "O", "O", "O", "O", "O", "O", "Ta", "Ta", "Ta", "Nb", "Nb", "Nb", "Nb", "Nb", "Nb", "Nb", "Ta", "Ta", "Ta", "K", "K", "K", "Ag", "Ag", "Ag", "K", "K", "K", "K", "Ag", "Ag", "Ag"], "cell": [[5.601, 0.0, 0.0], [0.0, 5.601, 0.0], [0.000273, 0.0, 48.353988]], "positions": [[1.113378, 1.774182, 48.130328], [1.051823, 1.729539, 7.713711], [1.021935, 1.750363, 15.90478], [3.852323, 1.070961, 8.62591], [3.816244, 1.050107, 16.765882], [1.759939, 4.503684, 48.350094], [1.748677, 4.530039, 7.713711], [1.738402, 4.54032, 15.891198], [4.549177, 3.871461, 8.62591], [4.516011, 3.902098, 16.809004], [0.551215, 0.20127, 2.072983], [0.62665, 0.161076, 10.212264], [0.601184, 0.235615, 18.349943], [2.231446, 2.956185, 2.070877], [2.17385, 2.961576, 10.212264], [2.21618, 2.904119, 18.351145], [1.062283, 1.739719, 4.542742], [1.051823, 1.729539, 12.710816], [0.963456, 1.761913, 20.638958], [3.936715, 1.14194, 3.609665], [3.852323, 1.070961, 11.798617], [3.845532, 1.051092, 19.896981], [1.784756, 4.562963, 4.499611], [1.748677, 4.530039, 12.710816], [1.503398, 4.328251, 20.777886], [4.562216, 3.869954, 3.683799], [4.549177, 3.871461, 11.798617], [4.524007, 3.821399, 20.279342], [4.971643, 5.445759, 6.141306], [4.97435, 5.439924, 14.297169], [3.42823, 2.641172, 6.145141], [3.42715, 2.639424, 14.297169], [3.07137, 2.753026, 22.527075], [-0.008882, -0.034009, 0.008002], [5.601, 0.0, 8.169811], [5.578762, -0.009949, 16.313701], [2.8005, 2.8005, 8.169811], [2.818781, 2.81563, 16.332679], [5.580081, 0.005526, 4.100614], [5.601, 0.0, 12.254716], [5.592518, 0.034339, 20.420295], [2.817071, 2.789584, 4.100731], [2.8005, 2.8005, 12.254716], [2.766604, 2.748056, 20.424475], [2.755587, 5.320932, 2.02475], [2.853301, 5.397346, 10.212264], [2.847935, 5.42361, 18.31913], [5.491266, 2.554193, 2.088156], [5.548199, 2.596846, 10.212264], [5.645384, 2.536825, 18.442803], [2.740857, 0.199969, 6.13241], [2.747699, 0.203654, 14.297169], [0.043125, 3.001717, 6.119927], [0.052801, 3.004154, 14.297169], [0.099748, 3.190658, 22.15271], [1.398332, 1.408452, 24.371537], [1.400207, 1.399607, 32.420951], [1.364173, 1.442475, 40.334005], [4.189904, 1.36688, 24.614973], [4.199737, 1.398367, 32.416671], [4.167778, 1.38643, 40.393316], [3.874661, 1.255336, 48.799283], [1.426717, 4.201811, 24.317611], [1.401474, 4.202633, 32.430371], [1.420456, 4.226124, 40.379346], [4.255477, 4.154949, 24.623379], [4.201003, 4.201393, 32.426091], [4.200922, 4.193949, 40.431858], [4.348291, 3.973958, 0.518793], [5.715269, -0.05866, 26.470574], [5.59859, 0.007912, 34.412858], [5.673895, 0.051922, 42.368049], [2.64986, 2.804286, 26.477438], [2.804165, 2.795104, 34.416815], [2.699867, 2.749496, 42.380274], [1.442403, 1.343498, 28.502615], [1.401216, 1.400193, 36.408665], [1.372375, 1.45235, 44.515233], [4.223623, 1.411091, 28.394633], [4.199208, 1.399339, 36.413], [4.141656, 1.312738, 44.337145], [1.355155, 4.14826, 28.53328], [1.402086, 4.201661, 36.399275], [1.510259, 4.245974, 44.418399], [4.17141, 4.214154, 28.410796], [4.200078, 4.200807, 36.40361], [4.305924, 4.093459, 44.19866], [-0.216827, 5.483885, 22.53692], [-0.028702, 5.593804, 30.442546], [0.002704, 5.593087, 38.399417], [-0.137589, 5.427246, 46.312254], [2.836702, 2.790287, 30.441766], [2.797129, 2.805896, 38.39546], [3.081154, 2.847067, 46.398589], [5.612817, 0.121219, 24.50809], [5.601105, 0.0, 32.423521], [5.649961, -0.02297, 40.413637], [2.850366, 2.896395, 24.458443], [2.800605, 2.8005, 32.423521], [2.841153, 2.771583, 40.351046], [2.707438, 2.797876, -0.082717], [5.626503, 0.077834, 28.46364], [5.601147, 0.0, 36.406138], [5.603644, 0.079435, 44.427796], [2.80771, 2.870333, 28.440375], [2.800647, 2.8005, 36.406138], [2.828176, 2.870736, 44.296245], [2.8129, 5.636994, 26.479867], [2.800665, 5.600991, 34.414799], [2.819826, 5.604154, 42.364759], [5.633366, 2.884267, 26.497387], [5.601121, 2.800346, 34.414909], [5.637795, 2.823043, 42.363477], [2.793496, 0.09947, 22.480515], [2.80944, 0.011828, 30.445669], [2.800629, 9e-06, 38.397476], [2.798044, 0.065003, 46.326174], [5.596368, 2.839498, 30.449206], [5.601174, 2.800654, 38.397366], [5.591933, 2.891034, 46.340211]]}}, "run_times": ["r²SCAN relaxation of a strained layer in the DFT code, 4 runs (20 atoms): 51 to 112 s each on 16 vCPUs (AMD EPYC, Intel Xeon).", "r²SCAN bands and permittivity of a strained layer in the DFT code, 2 runs (20 atoms): 109 to 146 s each on 16 vCPUs (Intel Xeon).", "r²SCAN, HSE06, dielectric-dependent hybrid and spin–orbit levels of a strained layer in the DFT code, 2 runs (20 atoms): 190 to 233 s each on 16 vCPUs (AMD EPYC, Intel Xeon).", "r²SCAN relaxation of the superlattice (120 atoms): 348 s on 16 vCPUs (AMD EPYC)."]}